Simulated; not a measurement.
{"material": "Os(0001) on OsO₂(110) (rutile structure)", "family": "metal films on metallic oxides", "design": {"metal": "Os(0001)", "substrate": "OsO2(110)"}, "interface": "Os(0001) on OsO₂(110) (rutile structure)", "metal_structure": "hcp", "model": "A clean film on a clean face, at 0 K. It is strained to a common cell with at least six of its atoms to a layer, and never to a smaller one or a multiple of that, even where the two lattices match, so it usually meets the face at many different sites. The work of adhesion is the work to part them, or twice the metal's surface energy if that is less. The contact angle follows from it by the Young–Dupré equation.", "method": "r²SCAN+rVV10 with PAW at 450 eV, in the DFT code. The learned potential PET-MAD searched for the face's reconstruction and the film's placing, and DFT relaxed the lowest that it found, with the ceramic's lower half held and the film's outer layers rigid. There is no dipole correction. Each material's crystal and surface energy, and an insulator's band edges, were calculated once beforehand, and aren't among this design's timed runs.", "check_against_measurements": {"summary": "No measurement of wetting was found for these crystals, so the values are unchecked. On insulating oxides and halides, the same method's changes were 0.73 J/m² off, against 0.84 for predicting none.", "properties": {}}, "caution": "Some of these results are doubtful; see the notes after them.", "work_of_adhesion_J_per_m2": 2.52, "work_to_part_J_per_m2": 2.52, "work_to_part_before_sides_relax_J_per_m2": 3.92, "work_to_part_by_PET_MAD_J_per_m2": 1.71, "given_back_as_sides_relax_J_per_m2": {"film": 0.35, "ceramic": 1.04}, "contact_angle_degrees": 108, "metal_surface_energy_J_per_m2": 3.64, "ceramic_surface_energy_mean_of_both_faces_J_per_m2": 2.04, "first_layer_above_highest_ceramic_atom_angstrom": 1.75, "first_layer_to_nearest_ceramic_atom": {"Os–O": {"least_angstrom": 1.97, "mean_angstrom": 2.63, "film_atoms": 10, "film_atoms_near_the_least": 3, "near_means_within_angstrom": 0.35}, "Os–Os": {"least_angstrom": 2.39, "mean_angstrom": 3.06, "film_atoms": 10, "film_atoms_near_the_least": 2, "near_means_within_angstrom": 0.35}}, "in_the_top_angstrom_of_a_cell_of_the_bare_face": "1 O", "area_angstrom2": 60.3, "film_principal_strains": [-0.0139, -0.0532], "angle_as_laid_between_film_shortest_in_plane_bond_and_face_shortest_repeat_degrees": 13.9, "k_mesh": [4, 3, 1], "crystals": ["OsO₂ is indexed in P42/mnm, with a = 4.453 Å, c = 3.190 Å, as DFT relaxed it. It started from the Crystallography Open Database's entry 9007542, which PET-MAD relaxed first."], "structure_relaxed_by_PET_MAD": {"cell_angstrom": [[-6.298, 3.19, 0.0], [-6.298, -6.381, 0.0], [0.0, 0.0, 28.067]], "elements": ["O", "O", "O", "Os", "Os", "Os", "Os", "Os", "Os", "O", "O", "O", "O", "O", "O", "O", "O", "O", "O", "O", "O", "Os", "Os", "Os", "Os", "Os", "Os", "O", "O", "O", "O", "O", "O", "O", "O", "O", "O", "O", "O", "Os", "Os", "Os", "Os", "Os", "Os", "O", "O", "O", "O", "O", "O", "O", "O", "O", "Os", "Os", "Os", "Os", "Os", "Os", "Os", "Os", "Os", "Os", "Os", "Os", "Os", "Os", "Os", "Os", "Os", "Os", "Os", "Os", "Os", "Os", "Os", "Os", "Os", "Os", "Os", "Os", "Os", "Os", "Os", "Os", "Os", "Os", "Os", "Os", "Os", "Os", "Os", "Os"], "positions_angstrom": [[-9.45, -3.189, 5.5], [-3.152, 0.001, 5.5], [-3.152, -3.189, 5.5], [-6.301, -3.189, 6.724], [-0.003, 0.001, 6.724], [-6.301, 0.001, 6.724], [-9.45, -1.594, 6.574], [-3.152, 1.596, 6.574], [-3.152, -1.594, 6.574], [-5.106, -4.784, 6.613], [-5.106, 1.596, 6.613], [-5.106, -1.594, 6.613], [-7.496, -1.594, 6.614], [-7.496, -4.784, 6.614], [-7.496, 1.596, 6.614], [-9.449, -3.189, 7.866], [-3.151, 0.001, 7.866], [-3.151, -3.189, 7.866], [-6.298, -3.19, 8.607], [-0.0, 0.0, 8.607], [-6.298, 0.0, 8.607], [-9.447, -3.19, 9.802], [-3.149, 0.0, 9.802], [-3.149, -3.19, 9.802], [-6.298, -1.595, 9.802], [-6.298, -4.786, 9.802], [-6.298, 1.595, 9.802], [-8.239, -1.595, 9.802], [-8.239, -4.786, 9.802], [-1.941, -1.595, 9.802], [-10.654, -1.595, 9.802], [-4.356, 1.595, 9.802], [-4.356, -1.595, 9.802], [-6.297, -3.195, 11.015], [-0.001, 0.004, 11.096], [-6.292, 0.011, 11.007], [-9.463, -3.187, 11.698], [-3.143, -0.035, 11.744], [-3.145, -3.17, 11.753], [-6.327, -3.158, 13.169], [-0.0, 0.012, 13.183], [-6.274, -0.006, 13.157], [-9.452, -1.606, 12.885], [-3.154, 1.599, 12.872], [-3.132, -1.605, 13.014], [-5.096, -4.764, 13.093], [-5.089, 1.612, 12.987], [-5.086, -1.61, 12.92], [-7.505, -1.569, 12.849], [-7.517, -4.783, 13.018], [-7.483, 1.606, 13.099], [-9.401, -3.208, 14.04], [-3.235, 0.102, 14.089], [-3.004, -3.335, 14.144], [-1.642, -1.429, 16.107], [-4.255, -2.044, 16.104], [-4.827, -4.637, 16.107], [-6.127, -0.153, 15.473], [-6.606, -2.823, 15.467], [-7.292, -5.296, 16.032], [-8.6, -0.719, 16.044], [-9.18, -3.31, 16.029], [-3.57, 0.45, 16.046], [-11.756, -3.997, 15.993], [-2.09, 0.057, 18.191], [-4.626, -0.595, 18.204], [-5.252, -3.149, 18.219], [-6.481, 1.306, 18.192], [-7.11, -1.232, 18.196], [-7.735, -3.769, 18.185], [-2.708, -2.513, 18.206], [-9.617, -1.88, 18.175], [-10.265, -4.426, 18.172], [-5.868, -5.715, 18.173], [-1.656, -1.438, 20.412], [-4.175, -2.076, 20.412], [-4.805, -4.629, 20.412], [-6.064, -0.162, 20.412], [-6.694, -2.714, 20.412], [-7.324, -5.267, 20.412], [-8.583, -0.8, 20.412], [-9.213, -3.353, 20.412], [-3.545, 0.476, 20.412], [-11.732, -3.991, 20.412], [-2.076, 0.05, 22.568], [-4.595, -0.588, 22.568], [-5.224, -3.14, 22.568], [-6.484, 1.327, 22.568], [-7.114, -1.226, 22.568], [-7.744, -3.778, 22.568], [-2.705, -2.502, 22.568], [-9.633, -1.864, 22.568], [-10.263, -4.416, 22.568], [-5.854, -5.692, 22.568]]}, "structure_relaxed_by_DFT": {"cell_angstrom": [[-6.298, 3.19, 0.0], [-6.298, -6.381, 0.0], [0.0, 0.0, 28.067]], "elements": ["O", "O", "O", "Os", "Os", "Os", "Os", "Os", "Os", "O", "O", "O", "O", "O", "O", "O", "O", "O", "O", "O", "O", "Os", "Os", "Os", "Os", "Os", "Os", "O", "O", "O", "O", "O", "O", "O", "O", "O", "O", "O", "O", "Os", "Os", "Os", "Os", "Os", "Os", "O", "O", "O", "O", "O", "O", "O", "O", "O", "Os", "Os", "Os", "Os", "Os", "Os", "Os", "Os", "Os", "Os", "Os", "Os", "Os", "Os", "Os", "Os", "Os", "Os", "Os", "Os", "Os", "Os", "Os", "Os", "Os", "Os", "Os", "Os", "Os", "Os", "Os", "Os", "Os", "Os", "Os", "Os", "Os", "Os", "Os", "Os"], "positions_angstrom": [[-9.45, -3.189, 5.5], [-3.152, 0.001, 5.5], [-3.152, -3.189, 5.5], [-6.301, -3.189, 6.724], [-0.003, 0.001, 6.724], [-6.301, 0.001, 6.724], [-9.45, -1.594, 6.574], [-3.152, 1.596, 6.574], [-3.152, -1.594, 6.574], [-5.106, -4.784, 6.613], [-5.106, 1.596, 6.613], [-5.106, -1.594, 6.613], [-7.496, -1.594, 6.614], [-7.496, -4.784, 6.614], [-7.496, 1.596, 6.614], [-9.449, -3.189, 7.866], [-3.151, 0.001, 7.866], [-3.151, -3.189, 7.866], [-6.298, -3.19, 8.607], [-0.0, 0.0, 8.607], [-6.298, 0.0, 8.607], [-9.447, -3.19, 9.802], [-3.149, 0.0, 9.802], [-3.149, -3.19, 9.802], [-6.298, -1.595, 9.802], [-6.298, -4.786, 9.802], [-6.298, 1.595, 9.802], [-8.239, -1.595, 9.802], [-8.239, -4.786, 9.802], [-1.941, -1.595, 9.802], [-10.654, -1.595, 9.802], [-4.356, 1.595, 9.802], [-4.356, -1.595, 9.802], [-6.311, -3.192, 11.013], [0.0, 0.004, 11.054], [-6.293, 0.007, 11.001], [-9.472, -3.174, 11.678], [-3.159, -0.04, 11.711], [-3.165, -3.17, 11.733], [-6.33, -3.149, 13.213], [-0.018, 0.006, 13.327], [-6.294, -0.011, 13.197], [-9.466, -1.604, 12.864], [-3.165, 1.603, 12.821], [-3.158, -1.592, 12.941], [-5.102, -4.772, 13.161], [-5.097, 1.601, 12.999], [-5.107, -1.604, 12.928], [-7.522, -1.565, 12.88], [-7.532, -4.773, 13.038], [-7.512, 1.606, 13.132], [-9.414, -3.216, 13.991], [-3.229, 0.082, 14.018], [-3.069, -3.27, 14.104], [-1.634, -1.451, 15.953], [-4.183, -2.102, 15.939], [-4.817, -4.658, 15.95], [-6.098, -0.186, 15.568], [-6.654, -2.797, 15.566], [-7.288, -5.337, 15.875], [-8.604, -0.776, 15.922], [-9.207, -3.365, 15.946], [-3.547, 0.431, 15.935], [-11.74, -4.0, 15.867], [-2.078, 0.033, 18.036], [-4.621, -0.627, 18.045], [-5.253, -3.159, 18.023], [-6.476, 1.278, 18.027], [-7.104, -1.258, 18.054], [-7.73, -3.802, 18.053], [-2.7, -2.539, 18.041], [-9.618, -1.902, 18.042], [-10.271, -4.464, 18.06], [-5.866, -5.726, 18.003], [-1.648, -1.454, 20.227], [-4.167, -2.092, 20.227], [-4.797, -4.645, 20.227], [-6.057, -0.178, 20.227], [-6.686, -2.73, 20.227], [-7.316, -5.283, 20.227], [-8.576, -0.816, 20.227], [-9.206, -3.368, 20.227], [-3.538, 0.46, 20.227], [-11.725, -4.006, 20.227], [-2.068, 0.035, 22.383], [-4.587, -0.604, 22.383], [-5.217, -3.156, 22.383], [-6.477, 1.311, 22.383], [-7.106, -1.242, 22.383], [-7.736, -3.794, 22.383], [-2.698, -2.518, 22.383], [-9.626, -1.88, 22.383], [-10.255, -4.432, 22.383], [-5.847, -5.708, 22.383]]}, "notes_on_the_results": {"known_limit": "The work to part is the strained film's, while the metal's surface energy is the unstrained one. The contact angle, the cap on the work of adhesion and any interface energy therefore mix the two, and may be biased where the strain changes the film's area by over 5%, as it does in this cell. The size of that bias wasn't calculated. There is no Hubbard U, and no spin unless the metal is a magnet, so the oxide's metal ions at the cut face may be poorly described. "}, "run_times": ["search of a film's placings with PET-MAD (94 atoms): 48 s on 16 vCPUs (Intel Xeon).", "r²SCAN+rVV10 relaxation of a slab, 5 runs (40 to 94 atoms): 56 to 318 s each on 16 vCPUs (AMD EPYC)."]}